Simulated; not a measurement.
{"formula": "Mg5Au4Zn4", "space_group": "I4/m", "property": "relaxed structure and formation energy", "method": {"name": "r²SCAN", "program": "our DFT code", "known_error": "On alloys and other crystals with few anions or none in our tests, it missed measured formation enthalpies by 0.05 eV per atom and volumes by 1.5% on average. Its competing phases and elements may have used any of our builds. Put on one zero, their energies agreed within 0.13 meV per atom in nine of ten, but about one magnetic run in fifty ended in another state."}, "notes": ["A learned potential took the relaxation's first steps, and DFT finished it. No distortion of lower symmetry was looked for, except any that an order of spins or orbitals brings, so the crystal may be unstable against one.", "The values with spin–orbit coupling rest on a further run, with no atom moved. All the others leave it out. In our tests on six compounds, our DFT code and VASP differed by 0.01 eV per atom on average in the coupling's effect on the formation energy.", "The hull is built from a list of measured and predicted phases of these elements, in the same method. Most of those were relaxed by a learned potential and then loosely by DFT, which in a few left the potential's cell as it was.", "In our tests the cohesive energies of 22 transition metals missed by 0.4 eV per atom on average, and a compound carries its elements' errors in proportion.", "The states at the Fermi level are averaged over about 0.1 eV.", "A label such as Mg1 counts that element's sites, in the structure's order.", "The formation energy is relative to hcp Mg, fcc Au and hcp Zn.", "Our list of phases has no other structure of this formula, so none was compared."], "structure": {"cell": {"a": 10.853, "c": 3.939}, "sites": [["Mg", "2a", 0, 0, 0], ["Mg", "8h", 0.2936, 0.3679, 0], ["Au", "8h", 0.0595, 0.2399, 0], ["Zn", "8h", 0.1021, 0.5736, 0]], "relaxed_in": "r²SCAN", "before_relaxation": {"source": "a calculated one from the Alexandria database", "space_group": "I4/m", "cell": {"a": 10.935, "c": 4.016}, "sites": [["Mg", "2a", 0, 0, 0], ["Mg", "8h", 0.293, 0.3695, 0], ["Au", "8h", 0.0616, 0.2384, 0], ["Zn", "8h", 0.1019, 0.5752, 0]]}}, "values": {"formation_energy_eV_per_atom": -0.392, "energy_above_hull_meV_per_atom": 31, "cohesive_energy_eV_per_atom": 2.56, "band_gap_eV": 0.0, "states_at_fermi_level_per_eV_per_atom": 0.26, "unenhanced_sommerfeld_coefficient_mJ_per_K2_per_mol_of_atoms": 0.62, "density_g_per_cm3": 8.38, "volume_Å3_per_atom": 17.84, "magnetic_order": "none", "formation_energy_with_spin_orbit_eV_per_atom": -0.407, "band_gap_with_spin_orbit_eV": 0.0, "states_at_fermi_level_with_spin_orbit_per_eV_per_atom": 0.26, "dimensions_of_bonding": 3, "is_polar": false, "nearest_neighbours_Å": {"Au–Zn": 2.62, "Mg–Au": 2.68}, "neighbours": {"Mg1": "4 Au at 2.68 Å and 8 Mg at 3.31 Å [distorted cuboctahedron]", "Mg2": "5 Au (2 at 2.79, 2 at 2.89 and 1 at 2.90 Å), 4 Zn (1 at 3.05, 2 at 3.11 and 1 at 3.23 Å) and 4 Mg (2 at 3.31 and 2 at 3.37 Å)", "Au": "3 Zn (2 at 2.62 and 1 at 2.68 Å) and 6 Mg at 2.68 to 2.90 Å", "Zn": "3 Au (2 at 2.62 and 1 at 2.68 Å), 5 Zn (1 at 2.73 and 4 at 2.76 Å) and 4 Mg (1 at 3.05, 2 at 3.11 and 1 at 3.23 Å)"}, "shortest_distances_of_other_pairs_Å": {"Au–Au": 3.79}, "lowest_mixture_of_other_formulas": [{"formula": "Mg2AuZn3", "space_group": "R-3m", "share_of_atoms": 0.462, "formation_energy_eV_per_atom": -0.299, "structure_is_by_analogy": true}, {"formula": "MgAu", "space_group": "Pm-3m", "share_of_atoms": 0.308, "formation_energy_eV_per_atom": -0.61, "structure_is_from": "the Materials Project"}, {"formula": "MgAuZn", "space_group": "Cmcm", "share_of_atoms": 0.231, "formation_energy_eV_per_atom": -0.421, "structure_is_from": "Alexandria"}], "energy_above_that_mixture_meV_per_atom": 31}, "notes_on_the_results": {"notes": ["The relaxed crystal is itself among the listed phases, one from Alexandria.", "No lower state came from starting with parallel spins."]}, "run_times": {"relaxation_and_ground_state": ["The learned potential PET-MAD, first guess at the structure, which DFT may not use (13 atoms): 11 s on 4 vCPUs (Intel Xeon).", "Our DFT code, r²SCAN single point, 5 runs (13 atoms): from 9 s (160 k-points, light settings) to 21 s (160 k-points, spin-polarised, light settings) on 4 vCPUs, summing to 84 s.", "Our DFT code, r²SCAN relaxation, 2 runs (13 atoms): 18 s (160 k-points, 6 steps) and 75 s (375 k-points, 13 steps) on 4 vCPUs (Intel Xeon 6975P-C).", "Our DFT code, r²SCAN single point with band energies (13 atoms, 180 k-points, bands at 166 k-points): 71 s on 4 vCPUs (Intel Xeon Platinum 8259CL).", "Our DFT code, r²SCAN single point with density of states (13 atoms, 81 k-points, 648-point k-mesh for the density of states): 13 s on 4 vCPUs (Intel Xeon 6975P-C).", "Our DFT code, r²SCAN+SOC single point with density of states (13 atoms, 81 k-points, 648-point k-mesh for the density of states): 2.1 min on 4 vCPUs (Intel Xeon Platinum 8488C).", "Together these used 27 vCPU-minutes."]}}